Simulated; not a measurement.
{"formula": "Sc2O3", "space_group": "R-3", "property": "band gap", "method": {"name": "HSE06, without phonons or spin–orbit coupling, but for the values that name the coupling", "program": "dft", "known_error": "In our tests on crystals other than halides to which it gave 4 to 6 eV, HSE06 missed 14 measured band gaps by 0.4 eV on average, nearly always too narrow, and 28 edges of absorption by as much, either way."}, "notes": ["HSE06's band edges were sought on its k-mesh, at points where the ground state's bands lie at or near their edges, and where its own levels pointed to a narrower gap. So a place that symmetry doesn't fix is usually taken from those bands, and is only rough.", "Coordinates of k are in the reciprocal axes of the conventional cell."], "caution": "The crystal's structure or ground state is in some doubt; see the notes after the results.", "values": {"band_gap_eV": 5.91, "gap_type": "indirect", "valence_top_at": "near k = (0.03, 0.03, 0.67)", "conduction_bottom_at": "zone-boundary point k = (0, 0.5, 1)", "least_direct_gap_eV": 5.96, "least_direct_gap_at": "zone-boundary point k = (0, 0.5, 1)", "band_gap_with_spin_orbit_eV": 5.9}, "measured": ["Measured on Sc2O3 (Ia-3): band gap 6.0 eV (approximate).", "Measured on Sc2O3 (Ia-3): band gap 5.7 eV.", "Measured on Sc2O3 (cubic, Ia-3): band gap 6.0 eV."], "structure": {"cell": {"a": 5.385, "c": 14.69}, "sites": [["Sc", "3a", 0, 0, 0], ["Sc", "3b", 0, 0, 0.5], ["Sc", "6c", 0, 0, 0.2002], ["O", "18f", 0.0169, 0.3069, 0.0942]], "relaxed_in": "r²SCAN", "starting_structure": "a calculated one from the Alexandria database"}, "ground_state": {"method": "r²SCAN", "program": "dft", "energy_above_hull_meV_per_atom": 97, "band_gap_eV": 4.67, "magnetic_order": "none"}, "notes_on_the_results": {"notes": ["The gap with spin–orbit coupling is HSE06's, less the 0.01 eV that the coupling takes from the gap in r²SCAN on this structure.", "The remaining notes are on the crystal's structure and ground state.", "The crystal lies 97 meV per atom above another structure of this formula, a measured one (COD 4501808) in space group Ia-3."]}, "run_times": {"this_property": ["HSE06 single point with band energies (10 atoms, 50 k-points, bands at 3 k-points): 10 s on 16 vCPUs (AMD EPYC).", "r²SCAN+SOC single point with band energies (10 atoms, 98 k-points, with a search for the band edges over many further k-points): 11 s on 16 vCPUs (AMD EPYC).", "Together these used 5.6 vCPU-minutes.", "Of these, the runs added for a study of the band edges with spin–orbit coupling (methods run: r²SCAN+SOC) used 2.9 vCPU-minutes.", "A calculation may also rest on runs that weren't added for it."]}}